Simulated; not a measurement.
{"formula": "CaHf7O15", "space_group": "P1", "property": "spin–orbit splittings at the band edges", "method": {"name": "r²SCAN with spin–orbit coupling", "program": "dft", "known_error": "In our tests on 11 semiconductors with no atom heavier than tellurium, r²SCAN's split-off energies were typically 5% under the measured ones (in Carrier and Wei, arXiv:cond-mat/0403409), while its gaps are usually too narrow, and its spin splittings have had only one test against measurement (Sakano et al., arXiv:1205.3005)."}, "notes": ["The bands, and so the gap, were made self-consistent with spin–orbit coupling, with no atom moved.", "Coordinates of k are in the reciprocal axes of the conventional cell.", "The remaining notes are on the crystal's structure and ground state.", "The gap in r²SCAN is typically 20 to 30% too narrow, by our tests."], "values": {"r²SCAN_gap_without_the_coupling_eV": 4.72, "r²SCAN_gap_with_the_coupling_eV": 4.71, "valence_top_at": "zone-boundary point k = (0.5, −0.5, 0)", "conduction_bottom_at": "near k = (0.08, 0.04, 0.08)", "valence_spin_splitting_meV": 0, "valence_spin_splitting_coefficient_α_eV_Å": "under 0.05", "conduction_spin_splitting_meV": 20, "conduction_spin_splitting_coefficient_α_eV_Å": 0.12}, "structure": {"cell": {"a": 7.2, "b": 7.319, "c": 10.192, "alpha": 90.66, "beta": 90.56, "gamma": 90.11}, "sites": [["Ca", "1a", -0.0003, 0, 0.0006], ["Ca", "1a", 0.0101, 0.5025, 0.5091], ["Hf", "1a", 0.0153, 0.4987, 0.0156], ["Hf", "1a", 0.2503, 0.7672, 0.2568], ["Hf", "1a", 0.2529, 0.2671, 0.2646], ["Hf", "1a", 0.2577, 0.2552, 0.7644], ["Hf", "1a", 0.2635, 0.7178, 0.7602], ["Hf", "1a", 0.4896, 0.5013, 0.0157], ["Hf", "1a", 0.5028, 0.5268, 0.4901], ["Hf", "1a", 0.5056, 0.023, 0.0205], ["Hf", "1a", 0.516, 0.001, 0.4946], ["Hf", "1a", 0.7457, 0.2118, 0.7497], ["Hf", "1a", 0.7517, 0.7498, 0.7471], ["Hf", "1a", 0.7626, 0.7446, 0.2379], ["Hf", "1a", 0.7681, 0.2488, 0.2587], ["Hf", "1a", 0.9961, 0.9957, 0.4951], ["O", "1a", 0.03, 0.2372, 0.3832], ["O", "1a", 0.0299, 0.7429, 0.1284], ["O", "1a", 0.0361, 0.1904, 0.6475], ["O", "1a", 0.0597, 0.7839, 0.6298], ["O", "1a", 0.2463, 0.4904, 0.8886], ["O", "1a", 0.259, 0.4827, 0.134], ["O", "1a", 0.2583, 0.965, 0.4117], ["O", "1a", 0.2661, 0.5382, 0.3762], ["O", "1a", 0.2682, 0.033, 0.1518], ["O", "1a", 0.2802, 0.9832, 0.8658], ["O", "1a", 0.2915, 0.4758, 0.6413], ["O", "1a", 0.4662, 0.7609, 0.1102], ["O", "1a", 0.4711, 0.162, 0.6562], ["O", "1a", 0.471, 0.7709, 0.6182], ["O", "1a", 0.4696, 0.2581, 0.4041], ["O", "1a", 0.5286, 0.2634, 0.1401], ["O", "1a", 0.5296, 0.2754, 0.8896], ["O", "1a", 0.5374, 0.7614, 0.3682], ["O", "1a", 0.5383, 0.6699, 0.8578], ["O", "1a", 0.7175, 0.9832, 0.8701], ["O", "1a", 0.728, 0.4824, 0.6455], ["O", "1a", 0.7385, 0.4873, 0.3597], ["O", "1a", 0.7408, 0.9871, 0.1368], ["O", "1a", 0.7506, 0.0402, 0.386], ["O", "1a", 0.7503, 0.5409, 0.0928], ["O", "1a", 0.7611, 0.9759, 0.6224], ["O", "1a", 0.9502, 0.2882, 0.8802], ["O", "1a", 0.9688, 0.6961, 0.8658], ["O", "1a", 0.9758, 0.7692, 0.3673], ["O", "1a", 0.9875, 0.2746, 0.1409]], "relaxed_in": "r²SCAN", "starting_structure": "a calculated one from the Open Quantum Materials Database"}, "ground_state": {"method": "r²SCAN", "program": "dft", "energy_above_hull_meV_per_atom": 58, "magnetic_order": "none"}, "notes_on_the_results": {"notes": ["Without the coupling, neither edge is a threefold level that lies clear of the other bands, so no split-off energy is given.", "Spins at the valence edge: the band's two branches lie within 1 meV of each other. Near the zone-boundary point k = (0.5, −0.5, 0) they have no splitting that is linear in k, or one with a coefficient under 0.05 eV Å. The fit gives about 0.018, which is too small to be resolved here.", "Spins at the conduction edge: the band's two branches lie 20 meV apart. The edge lies 0.097 Å⁻¹ from Γ, where time reversal makes them meet, and 5.0 meV lower than the band there. Near Γ they part by 2αk, with a linear coefficient α of 0.12 eV Å along [2 1 2], 0.07 roughly along [2 1 −1], and under 0.05 at right angles to both. The spins mix Rashba's pattern with a radial one. Their component along any one axis makes up at most 72% of their squared length, with each direction of k weighted by its splitting squared. Rashba's pattern makes up 82% of the spins' squared length, with the same weights."]}, "run_times": {"this_property": ["r²SCAN+SOC single point with band energies (46 atoms, 24 k-points, with a search for the band edges over many further k-points): 9.1 min on 16 vCPUs (AMD EPYC)."]}}